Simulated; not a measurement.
{"formula": "Ca3Ni3PdO8", "space_group": "R-3m", "property": "magnetic ground state among collinear orders", "method": {"name": "r²SCAN+U (U = 2.4 eV on Ni)", "program": "dft", "known_error": "On oxides and halides with a U in our tests, it told rightly whether a magnet has a net moment or is an antiferromagnet in 158 of 184, missed measured ordered moments by 0.3 μB on average, and gave an order to 10 of 11 that really have none. Its competing phases and elements may have used one too. Put on one zero, their energies agreed within 0.13 meV per atom in nine of ten, but about one magnetic run in fifty ended in another state."}, "notes": ["The moments are spins alone, and a site's is that within a sphere whose radius is about 0.4 of its atom's shortest bond.", "A label such as O1 counts that element's sites, in the structure's order.", "In our tests on oxides of divalent Mn or Ni, the gap in r²SCAN with a U was mostly too narrow, by up to 1.8 eV."], "caution": "Some of these results are doubtful; see the notes after them.", "values": {"magnetic_order": "antiferromagnetic", "kind_of_order_is_decided_in_this_method": true, "net_moment_μB_per_formula_unit": 0.0, "site_moments_μB": {"Ni": [1.71, -1.71], "O1": [0.13, -0.13], "O2": [0.08, -0.08]}, "list_of_orders": [{"order": "the ground state's order (spins opposed in none of the Ni–Ni pairs at 3.13 Å and all at 5.47 Å)", "energy_meV_per_magnetic_atom": -0.8}, {"order": "parallel spins", "energy_meV_per_magnetic_atom": 0}, {"order": "spins opposed in 1/3 of the Ni–Ni pairs at 3.13 Å and 1/3 at 5.47 Å", "energy_meV_per_magnetic_atom": 2.1}, {"order": "spins opposed in 1/3 of the Ni–Ni pairs at 3.13 Å and 2/3 at 5.47 Å", "energy_meV_per_magnetic_atom": 2.9}]}, "structure": {"cell": {"a": 6.257, "c": 15.488}, "sites": [["Ca", "9d", 0.5, 0, 0.5], ["Ni", "9e", 0.5, 0, 0], ["Pd", "3a", 0, 0, 0], ["O", "6c", 0, 0, 0.2584], ["O", "18h", 0.1598, 0.8402, 0.0687]], "relaxed_in": "r²SCAN+U (U = 2.4 eV on Ni)", "starting_structure": "a calculated one from the Alexandria database"}, "ground_state": {"method": "r²SCAN+U", "program": "dft", "energy_above_hull_meV_per_atom": 40}, "notes_on_the_results": {"notes": ["By their coarse meshes of k-points, the list's energies can be several meV off.", "Spins are parallel out to 5.42 Å, and opposed in all of the Ni–Ni pairs at 5.47 Å and in none at 6.26 Å. The spins form alternating (001) layers, 5.2 Å apart.", "This is the lowest state found from nine collinear starts. The list's distances and energies, per Ni, are from rougher runs with fewer k-points, on the structure relaxed from parallel spins. With the full k-points, and relaxed only where that promised a gain, this state lies 0.8 meV per Ni below parallel spins. Relaxing this order promised next to no gain, so its structure is the one to which the parallel start relaxed. The list leaves out further states, from +5.6 up."]}}